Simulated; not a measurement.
{"formula": "Mn2PuO6", "space_group": "Pnnm", "property": "magnetic ground state among collinear orders", "method": {"name": "r²SCAN+U (U = 1.7 eV on Mn and 1 eV on Pu)", "program": "dft", "known_error": "On oxides and halides with a U in our tests, it told rightly whether a magnet has a net moment or is an antiferromagnet in 158 of 184, missed measured ordered moments by 0.3 μB on average, and gave an order to 10 of 11 that really have none."}, "notes": ["The moments are spins alone, and a site's is that within a sphere whose radius is about 0.4 of its atom's shortest bond.", "A label such as O1 counts that element's sites, in the structure's order.", "The values with spin–orbit coupling rest on a further run, with no atom moved and the spins started along c. All the others leave it out. A small change in an actinide's spin doesn't show that the coupling matters little.", "The moments on plutonium are the spins alone, without the orbital moment, which opposes the spin and is usually as large or larger. The real moments on plutonium, and their order, may be quite different, or they may vanish.", "In our tests on oxides, the gap in r²SCAN with a U missed measured ones by 0.5 eV on average, and was about as often too wide as too narrow."], "caution": "Some of these results are doubtful; see the notes after them.", "structure": {"cell": {"a": 4.729, "b": 5.086, "c": 9.22}, "sites": [["Mn", "4e", 0, 0, 0.2016], ["Pu", "2c", 0, 0.5, 0], ["O", "4g", 0.2035, 0.1875, 0], ["O", "8h", 0.2281, 0.6952, 0.176]], "relaxed_in": "r²SCAN+U (U = 1.7 eV on Mn and 1 eV on Pu)", "starting_structure": "a calculated one from the Alexandria database"}, "values": {"magnetic_order": "ferromagnetic", "kind_of_order_is_decided_in_this_method": true, "net_moment_μB_per_formula_unit": 10.0, "magnetisation_T": 1.05, "site_moments_μB": {"Mn": 3.36, "Pu": 2.07, "O1": -0.12, "O2": -0.09}, "with_spin_orbit": {"sizes_of_spin_moments_μB": {"Mn": 3.37, "Pu": 1.89}, "net_spin_moment_μB_per_formula_unit": 9.89}, "without_it_on_the_same_k_points": {"sizes_of_spin_moments_μB": {"Mn": 3.36, "Pu": 2.07}, "net_spin_moment_μB_per_formula_unit": 10.0}, "list_of_orders": [{"order": "parallel spins", "energy_meV_per_magnetic_atom": 0}, {"order": "spins opposed in half of the Mn–Pu pairs at 3.15 Å, none of the Mn–Mn pairs at 3.59 Å and all at 5.50 Å", "energy_meV_per_magnetic_atom": 32}, {"order": "spins opposed in none of the Mn–Pu pairs at 3.15 Å, half of the Mn–Mn pairs at 3.59 Å and all at 5.50 Å", "energy_meV_per_magnetic_atom": 34}, {"order": "Mn opposed to Pu (spins opposed in all of the Mn–Pu pairs at 3.15 Å, none of the Mn–Mn pairs at 3.59 Å and none at 5.50 Å) (1.7 μB on Pu)", "energy_meV_per_magnetic_atom": 60}]}, "ground_state": {"method": "r²SCAN+U", "program": "dft", "energy_above_hull_meV_per_atom": 233}, "notes_on_the_results": {"notes": ["By their coarse meshes of k-points, the list's energies can be several meV off.", "This is the lowest state found from 18 collinear starts. The list's distances and energies, per Mn or Pu atom, are from rougher runs with fewer k-points, on the structure relaxed from parallel spins. With the two compared states relaxed and with the full k-points, the best other state (spins opposed in none of the Mn–Pu pairs at 3.15 Å, half of Mn–Mn at 3.59 Å and all at 5.50 Å) lies 23 meV per Mn or Pu atom higher. The list leaves out further states, from +35 up.", "The best other state, which lay at +34 meV per Mn or Pu atom in the rougher runs, has relaxed into a structure that differs from the ground state's by a strain of up to 2.5% and shifts of up to 0.22 Å. A start with parallel spins that is relaxed from there reaches no clearly lower form.", "The electrons with a U may settle in several states, and this is the lowest that a search found in this cell."]}}